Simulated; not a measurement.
{"formula": "U3VSb5", "space_group": "P6_3/mcm", "property": "Mössbauer parameters", "of": {"nucleus": "121Sb"}, "method": {"name": "r²SCAN", "program": "dft", "known_error": "In our tests its isomer shifts missed 16 measured ones by 0.5 mm/s on average, and its quadrupole couplings missed 83 measured ones of various elements, three of them Sb's, by 10% in the median."}, "notes": ["The parameters are for atoms at rest. Velocities are for the γ ray of 37.13 keV. The coupling is eQVzz, for the ground level's tabulated quadrupole moment Q of −543 mb (Stone, IAEA, INDC(NDS)-0833, 2021). A site's number counts its element's sites in the structure's order.", "The hyperfine field rests on the calculated magnetic order, leaves out its orbital and dipolar parts, and isn't given as a value. At Sb in Pd₂MnSb it was 15% too large (Phys. Rev. C 13, OSTI 7362589).", "The isomer shift is against InSb, from the density at the nucleus by a straight line that is fitted to the measured shifts of 16 sites. In our tests that line put InSb itself at +0.47 mm/s, and not at zero. How well it ranks similar crystals hasn't been tested.", "Spin–orbit coupling is left out, which can move the gradients at and beside U and Sb. In our tests it moved some heavy elements' by next to nothing, and Bi's in Bi₂Se₃ by over half.", "The gradients are those of the magnetic state, whose order, uneven filling of the orbitals or slight distortion can give a site a gradient or an asymmetry that the structure's symmetry forbids.", "Where the asymmetry is near 1, the signs and Vzz's axis say little.", "The remaining notes are on the crystal's structure and ground state.", "A partly filled 5f shell has several states in r²SCAN, and a calculation can end in one that is up to 0.1 eV per atom above the lowest, with another gap and another ranking of the magnetic orders. In our tests, r²SCAN's volumes for metals with moments on uranium ran from 4% too small to 7% too large.", "DFT can miss strong correlation in the 5f bands of uranium, so the real states at the Fermi level may be quite different.", "r²SCAN can give a metal moments that are too large, or that the real one lacks, and can choose the wrong order."], "caution": "The crystal's structure or ground state is in some doubt; see the notes after the results.", "values": {"sites": {"Sb1": {"isomer_shift_mm_per_s": 0.2, "quadrupole_coupling_mm_per_s": -12.68, "Vzz_1e21_V_per_m2": 28.9, "asymmetry": 0, "Vzz_axis": "along c (towards a neighbouring Sb)", "contact_hyperfine_field_T": null}, "Sb2": {"isomer_shift_mm_per_s": 0.92, "quadrupole_coupling_mm_per_s": -2.86, "Vzz_1e21_V_per_m2": 6.52, "asymmetry": 0.91, "Vzz_axis": "along c", "contact_hyperfine_field_T": null}}, "mean_isomer_shift_mm_per_s": 0.63}, "structure": {"cell": {"a": 9.244, "c": 6.211}, "sites": [["U", "6g", 0.387, 0, 0.25], ["V", "2b", 0, 0, 0], ["Sb", "4d", "1/3", "2/3", 0], ["Sb", "6g", 0.744, 0, 0.25]], "relaxed_in": "r²SCAN", "starting_structure": "a calculated one from the Materials Project"}, "ground_state": {"method": "r²SCAN", "program": "dft", "energy_above_hull_meV_per_atom": 0, "magnetic_order": "ferromagnetic"}, "notes_on_the_results": {"notes": ["At Sb1 the calculation gives a contact hyperfine field of −28.6 T, counted as positive along the crystal's net spin moment.", "At Sb2 the calculation gives a contact hyperfine field of −26.9 T, counted as positive along the crystal's net spin moment.", "By Löwdin's projections, Sb1's valence shell holds 1.50 s and 3.38 p electrons, of which the p orbital along the axis of Vzz holds 0.97 electrons, and the two across it 1.21 each on average; Sb2's valence shell holds 1.51 s and 3.59 p electrons, of which the p orbital along the axis of Vzz holds 1.17 electrons, and the two across it 1.21 each on average. These counts move charge from anions to cations, so they compare only between sites with like neighbours, and to about 0.03 electron. In our tests such counts followed large changes of a gradient, but not always those of about 10%. In a few test crystals an s electron was worth about −19 mm/s of shift, and a p electron +1.", "The remaining notes are on the crystal's structure and ground state.", "The ground state's moments on uranium are the spins alone, without the orbital moments that spin–orbit coupling brings. The real moments on uranium, and their order, may be quite different, and in many such metals they vanish."]}, "run_times": {"this_property": ["r²SCAN single point with electric field gradients, 2 runs (18 atoms, spin-polarised): 1.9 min (216 k-points) and 2.7 min (490 k-points) on 16 vCPUs (AMD EPYC).", "r²SCAN single point (18 atoms, 216 k-points, spin-polarised): 2.1 min on 16 vCPUs (AMD EPYC).", "Together these used 1.8 vCPU-hours."]}}